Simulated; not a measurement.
{"formula": "AlP", "space_group": "F-43m", "property": "relaxed structure and ground state", "method": {"name": "OFR2", "program": "VASP 6.6.1", "in_general": "The crystal is relaxed with density functional theory in VASP, a plane-wave PAW code, using OFR2, a meta-GGA functional that takes the density's Laplacian in place of the orbitals' kinetic energy, with spin. DFT starts from a learned potential's guess (PET-MAD or PET-OMat) where that lies near the starting structure, and from the starting structure too where the guess goes far. A few collinear magnetic orders are tried wherever a moment survives, and the relaxation keeps the starting symmetry unless such an order lowers it. All this is at 0 K, for perfectly ordered crystals, without zero-point energy, spin–orbit coupling, a Hubbard U or long-range dispersion forces. VASP gives the energies, forces and stresses, and our own optimiser moves the atoms and the cell, with the stress corrected for the finite cutoff. In our tests 14 of 17 magnets with up to four atoms gave a result, for 4 to 38 core-hours each, and most larger ones hadn't after three hours on 16 CPUs. Its stress missed its energy's slope by enough to move the volumes of elemental H, Mn and Fe by 4 to 5%, and its forces on Zr were noisy by up to 0.08 eV/Å. Two elements that it doesn't take here converged in it to energies that seem too low by over 0.1 eV per atom, and a compound could do the same.", "caveats": ["In our tests this functional took one or more elements, which it isn't run on, to energies that seem too low by over 0.1 eV per atom. A compound could do the same."]}, "values": {"volume_Å3_per_atom": 20.44, "density_g_per_cm3": 2.35, "formation_energy_eV_per_atom": -0.665, "band_gap_eV": 1.68, "least_direct_gap_eV": 3.43, "magnetic_order": "none"}, "structure": {"cell": {"a": 5.468}, "sites": [["Al", "4a", 0, 0, 0], ["P", "4c", 0.25, 0.25, 0.25]], "relaxed_in": "OFR2", "starting_structure": "a measured one from the Crystallography Open Database", "before_relaxation": {"space_group": "F-43m", "cell": {"a": 5.451}, "sites": [["Al", "4a", 0, 0, 0], ["P", "4c", 0.25, 0.25, 0.25]]}}, "measured": ["Measured at an unlisted temperature: a = 5.451 Å (Wyckoff, Crystal Structures, volume 1, 1963; COD 9008831). That cell is probably in the old kX units, and so may be 0.2% too short. The relaxed volume is 0.9% larger."], "notes_on_the_results": {"notes": ["Relaxed AlP: space group F-43m, 2 atoms in the primitive cell, 20.44 Å³ per atom, 2.35 g/cm³", "Neighbours: Al has 4 P at 2.37 Å [AlP₄ tetrahedron]. P has 4 Al at 2.37 Å. The shortest Al–Al distance is 3.87 Å.", "Formation energy: −0.665 eV per atom, from fcc Al (space group Fm-3m) and black P (space group Cmce; measured enthalpies usually start from red P or else from white P, which lies higher).", "Magnetism: no moments survive from a start with parallel spins.", "Band gap (OFR2): 1.68 eV, indirect, from Γ to X. The least direct gap is 3.43 eV, at Γ."]}, "run_times": {"this_calculation": ["The learned potential PET-MAD, first guess at the structure, which DFT may not use (2 atoms): 13 s on 4 vCPUs (AMD EPYC).", "VASP, OFR2 single point, 2 runs (2 atoms): 24 s (5×5×5 k-mesh, spin-polarised, light settings) and 31 s (8×8×8 k-mesh) on 4 vCPUs (AMD EPYC).", "The learned potential PET-OMat, finite-difference Hessian to precondition DFT's relaxation (2 atoms): 9 s on 4 vCPUs (AMD EPYC).", "VASP, OFR2 relaxation (2 atoms, 5×5×5 k-mesh, 3 steps): 47 s on 4 vCPUs (AMD EPYC).", "VASP, OFR2 single point with band energies (2 atoms, 6×6×6 k-mesh, bands at 110 k-points): 70 s on 4 vCPUs (AMD EPYC).", "Together these used 13 vCPU-minutes."]}}